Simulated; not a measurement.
{"formula": "BaMgF6", "space_group": "C2/m", "property": "magnetocrystalline anisotropy and orbital moments", "method": {"name": "r²SCAN with spin–orbit coupling, by second variation with a local stand-in for r²SCAN's exchange–correlation kernel in the spins' response", "program": "dft", "known_error": "Our tests hardly cover such a crystal, and so don't give its error."}, "notes": ["These values belong to the calculated collinear order, which may well not be the real one, and another order would have others.", "Orbital moments are means over a site's atoms, within atomic spheres, in second variation, and positive where parallel to the atom's spin.", "The finest k-mesh has 720 points, with 74 empty bands and a smearing of 0.05 eV.", "The anisotropy is for 0 K, and includes the dipolar energy. We haven't tested the orbital moments against measurements.", "An element's sites are numbered as they come in the structure.", "The remaining notes are on the crystal's structure and ground state.", "Where the moments lie on non-metals, the gap in r²SCAN can be far narrower than a hybrid functional's.", "r²SCAN can choose the wrong magnetic order, or give one to a crystal that really has none."], "caution": "Some of these results are doubtful; see the notes after them.", "structure": {"cell": {"a": 6.707, "b": 8.022, "c": 4.368, "beta": 96.75}, "sites": [["Ba", "2a", 0, 0, 0], ["Mg", "2d", 0, 0.5, 0.5], ["F", "4i", 0.2215, 0, 0.5463], ["F", "8j", 0.0841, 0.3276, 0.8299]], "relaxed_in": "r²SCAN", "starting_structure": "a calculated one from the Alexandria database"}, "values": {"anisotropy_constant_MJ_per_m3": 0.033, "anisotropy_energy_meV_per_magnetic_atom": 0.0061, "easy_axis": "[1 0 −2]", "hard_axis": "b", "direction_is_clear_of_the_known_error": false, "spin_magnetisation_T": 0.2, "orbital_moments_μB": {"spins along [1 0 −2]": {"F2": 0.0}, "spins along [0.79 0 1]": {"F2": 0.004}}}, "ground_state": {"method": "r²SCAN", "program": "dft", "energy_above_hull_meV_per_atom": 87, "magnetic_order": "ferromagnetic", "kind_of_order_is_decided_in_this_method": false}, "notes_on_the_results": {"notes": ["These values may be far off, even in sign, since it is an insulator in which F's moment isn't that of a d shell.", "Spin–orbit coupling is added to the collinear state by second variation. In r²SCAN the spin moments within atomic spheres are F1 0.06, F2 0.46 μB. Without spin–orbit coupling, and on a rough k-mesh, the gap is about 1.6 eV.", "The easiest direction comes out as [1 0 −2]. Spins along [0.79 0 1] cost 0.0061 meV per magnetic atom more, and along b, the hardest, 0.0063. The barrier between the first two is K = 0.0333 MJ/m³. K is less than semilocal functionals usually miss by in an insulator, so which direction is easier isn't settled.", "In meV per magnetic atom, the energy along [0.79 0 1] less that along [1 0 −2] is made of +0.0040 from spin–orbit coupling in second variation and +0.0021 from the dipolar fields of every atom's moment, an anion's too (without a sample's shape). Half the change in each element's spin–orbit energy is Ba −0.0004, Mg +0.0000, F +0.0044. That splits what two elements cause together equally between them, and would add up to the first part if second order were exact.", "The anisotropy field 2|K|/M would be 0.42 T and the hardness 1.02, but no field, magnetic hardness or energy product is given as a value, since K's sign isn't settled.", "The remaining notes are on the crystal's structure and ground state.", "The magnetic order is undecided, since the lowest states are too close to rank with confidence.", "The gap depends on the order: in r²SCAN and on the same k-points, another state, with opposed spins and no net moment, has a gap that is 0.15 eV wider."]}, "run_times": {"this_property": ["r²SCAN single point with force-theorem magnetic anisotropy (8 atoms, 90 k-points, spin-polarised): 32 s on 4 vCPUs (AMD EPYC).", "r²SCAN single point with force-theorem magnetic anisotropy (8 atoms, 90 k-points, 720-point k-mesh for the non-self-consistent bands, spin-polarised): 27 s on 16 vCPUs (AMD EPYC).", "pymatgen, Ewald sums of magnetic dipoles: 1 s on 4 vCPUs (AMD EPYC).", "Together these used 9.4 vCPU-minutes."]}}